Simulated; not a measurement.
{"formula": "Y4ZrP5", "space_group": "I4/mmm", "property": "relaxed structure and formation energy", "method": {"name": "r²SCAN", "program": "dft", "known_error": "On compounds other than oxides and halides in our tests, it missed measured formation enthalpies by 0.06 eV per atom and volumes by 1.6% on average. Its competing phases and elements may have used any of our builds. Put on one zero, their energies agreed within 0.13 meV per atom in nine of ten, but about one magnetic run in fifty ended in another state."}, "notes": ["A learned potential took the relaxation's first steps, and DFT finished it. No distortion of lower symmetry was looked for, except any that an order of spins or orbitals brings, so the crystal may be unstable against one.", "The hull is built from a list of measured and predicted phases of these elements, in the same method. Most of those were relaxed by a learned potential and then loosely by DFT, which in a few left the potential's cell as it was.", "In our tests the cohesive energies of 22 transition metals missed by 0.4 eV per atom on average, and a compound carries its elements' errors in proportion.", "The states at the Fermi level are averaged over about 0.1 eV.", "A label such as Y1 counts that element's sites, in the structure's order.", "The formation energy is relative to hcp Y (ferromagnetic in r²SCAN, unlike the real metal; the moments lower that metal by about 40 meV per Y atom), ω-Zr (lower in r²SCAN than its usual form) and black P (measured enthalpies usually start from red P or else from white P, which lies higher).", "Our list of phases has no other structure of this formula, so none was compared."], "values": {"formation_energy_eV_per_atom": -1.783, "energy_above_hull_meV_per_atom": 26, "cohesive_energy_eV_per_atom": 5.69, "band_gap_eV": 0.0, "states_at_fermi_level_per_eV_per_atom": 0.18, "unenhanced_sommerfeld_coefficient_mJ_per_K2_per_mol_of_atoms": 0.43, "density_g_per_cm3": 4.57, "volume_Å3_per_atom": 21.88, "magnetic_order": "none", "dimensions_of_bonding": 3, "is_polar": false, "nearest_neighbours_Å": {"Zr–P": 2.68, "Y–P": 2.76}, "neighbours": {"Y1": "6 P (4 at 2.80, 1 at 2.84 and 1 at 2.88 Å) [YP₆ octahedron]", "Y2": "6 P (1 at 2.76, 4 at 2.80 and 1 at 2.81 Å) [YP₆ octahedron]", "Zr": "6 P (2 at 2.68 and 4 at 2.80 Å) [ZrP₆ octahedron]", "P1": "2 Y at 2.76 Å and 4 Zr at 2.80 Å", "P2": "1 Zr at 2.68 Å and 5 Y (4 at 2.80 and 1 at 2.88 Å)", "P3": "6 Y (4 at 2.80, 1 at 2.81 and 1 at 2.84 Å)"}, "shortest_distances_of_other_pairs_Å": {"Y–Zr": 3.93, "Y–Y": 3.96, "Zr–Zr": 3.96}, "lowest_mixture_of_other_formulas": [{"formula": "YP", "space_group": "Fm-3m", "share_of_atoms": 0.8, "formation_energy_eV_per_atom": -1.872, "structure_is_from": "the Materials Project"}, {"formula": "ZrP", "space_group": "P6_3/mmc", "share_of_atoms": 0.2, "formation_energy_eV_per_atom": -1.557, "structure_is_from": "the Materials Project"}], "energy_above_that_mixture_meV_per_atom": 26}, "structure": {"cell": {"a": 3.958, "c": 27.935}, "sites": [["Y", "4e", 0, 0, 0.199], ["Y", "4e", 0, 0, 0.4013], ["Zr", "2a", 0, 0, 0], ["P", "2b", 0, 0, 0.5], ["P", "4e", 0, 0, 0.0958], ["P", "4e", 0, 0, 0.3007]], "relaxed_in": "r²SCAN", "before_relaxation": {"source": "a calculated one from the Alexandria database", "space_group": "I4/mmm", "cell": {"a": 3.956, "c": 27.939}, "sites": [["Y", "4e", 0, 0, 0.1989], ["Y", "4e", 0, 0, 0.4015], ["Zr", "2a", 0, 0, 0], ["P", "2b", 0, 0, 0.5], ["P", "4e", 0, 0, 0.0961], ["P", "4e", 0, 0, 0.3006]]}}, "notes_on_the_results": {"notes": ["Through its 6 P, Y1 shares edges with 12 Y, and corners with 5 Y (Y–P–Y 180°) and 1 Zr. Through its 6 P, Y2 shares edges with 8 Y and 4 Zr, and corners with 6 Y (Y–P–Y 177 to 180°). Through its 6 P, Zr shares edges with 8 Y and 4 Zr, and corners with 2 Y and 4 Zr (Zr–P–Zr 180°).", "No lower state came from starting with parallel or opposed spins."]}, "run_times": {"relaxation_and_ground_state": ["The learned potential PET-MAD, first guess at the structure, which DFT may not use (10 atoms): 14 s on 4 vCPUs (AMD EPYC).", "r²SCAN single point, 7 runs (10 atoms): from 8 s (49 k-points, spin-polarised) to 15 s (400 k-points) on 4 vCPUs (AMD EPYC), summing to 80 s.", "r²SCAN single point, 3 runs (20 atoms, 100 k-points, spin-polarised, light settings): 13 to 15 s each on 16 vCPUs (AMD EPYC), summing to 42 s.", "r²SCAN relaxation (10 atoms, 200 k-points, 5 steps): 9 s on 16 vCPUs (AMD EPYC).", "r²SCAN single point with band energies (10 atoms, 200 k-points, bands at 119 k-points): 9 s on 16 vCPUs (AMD EPYC).", "Together these used 22 vCPU-minutes."]}}